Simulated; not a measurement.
{"formula": "Zr4FePt", "space_group": "P4/mcc", "property": "electric field gradients and quadrupole couplings", "method": {"name": "r²SCAN", "program": "dft", "known_error": "These runs use the DFT code's usual PAW data, as the ground state did."}, "notes": ["The gradients are for atoms at rest. Vzz is the tensor's principal value of largest size. A coupling is the size of eQVzz/h, for the isotope's tabulated quadrupole moment Q (Stone, IAEA, INDC(NDS)-0833, 2021).", "Spin–orbit coupling is left out, which can move the gradients at and beside Pt. In our tests it moved some heavy elements' by next to nothing, and Bi's in Bi₂Se₃ by over half.", "We haven't compared a gradient at Pt with measurement, so the known error doesn't cover it.", "The gradients are those of the magnetic state, whose order, uneven filling of the orbitals or slight distortion can give a site a gradient or an asymmetry that the structure's symmetry forbids. Where it makes a site's atoms differ, the largest is given. An NQR line leaves out the hyperfine field of that order, which would split it.", "The remaining notes are on the crystal's structure and ground state.", "r²SCAN puts the magnetic metals Cr, Fe and Co too low in energy beside many of their compounds, so one that has been made can seem unstable, most of all where that element is among its competing phases.", "r²SCAN can give a metal moments that are too large, or that the real one lacks, and can choose the wrong order."], "caution": "Some of these results are doubtful; see the notes after them.", "structure": {"cell": {"a": 6.579, "c": 5.475}, "sites": [["Zr", "8m", 0.1597, 0.3277, 0], ["Fe", "2a", 0, 0, 0.25], ["Pt", "2c", 0.5, 0.5, 0.25]], "relaxed_in": "r²SCAN", "starting_structure": "a calculated one from the Alexandria database"}, "values": {"sites": {"Zr": {"Vzz_1e21_V_per_m2": 7.53, "asymmetry": 0.93, "isotope": "91Zr", "quadrupole_coupling_size_MHz": 32.0, "highest_NQR_line_MHz": 8.58}, "Fe": {"Vzz_1e21_V_per_m2": -2.34, "asymmetry": 0.0}, "Pt": {"Vzz_1e21_V_per_m2": -17.7, "asymmetry": 0.0, "Vzz_axis": "along c (towards a neighbouring Pt)"}}}, "ground_state": {"method": "r²SCAN", "program": "dft", "energy_above_hull_meV_per_atom": 68, "magnetic_order": "ferromagnetic", "kind_of_order_is_decided_in_this_method": false}, "notes_on_the_results": {"notes": ["By Löwdin's projections in the DFT code, Pt's d orbitals hold 8.89 electrons, and dxy + dx²−y² − (dxz + dyz)/2 − dz² is +0.06, with z along the axis of Vzz. These counts move charge from anions to cations, so they compare only between sites with like neighbours, and to about 0.03 electron. A positive imbalance makes Vzz more positive, but uneven p orbitals, which aren't counted, often outweigh it.", "The gradient at Pt is what is left of large parts that cancel.", "At Zr and Fe, a coarser mesh of k-points may change the gradient by up to a quarter, or by 0.04 × 10²¹ V/m² where it is small.", "Where the asymmetry is near 1, Vzz's sign and axis say little.", "The remaining notes are on the crystal's structure and ground state.", "The magnetic order is undecided, since the lowest states are too close to rank with confidence."]}, "run_times": {"this_property": ["r²SCAN single point with electric field gradients (12 atoms, 768 k-points, spin-polarised): 3.6 min on 4 vCPUs (Intel Xeon).", "r²SCAN single point with electric field gradients on a coarser k-mesh as a check (12 atoms, 360 k-points, spin-polarised): 4.5 min on 4 vCPUs (Intel Xeon).", "r²SCAN single point (12 atoms, 360 k-points, spin-polarised): 39 s on 16 vCPUs (AMD EPYC).", "Together these used 43 vCPU-minutes."]}}